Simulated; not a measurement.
{"formula": "CaAlSiO4F", "space_group": "C2/c", "property": "doping limits", "method": {"name": "r²SCAN supercells of the charged native defects, at one k-point, corrected for their size, and set against HSE06's band edges", "program": "VASP 6.6.1, with our DFT code for the band edges and the permittivity, and pydefect 0.10.1 for the correction", "known_error": "Where two crystals' limits differed by 0.75 eV or more, the one with the lower value had reached the higher measured carrier density in 26 of 26 p-type pairs, mostly against three oxides, and 36 of 47 n-type ones, and in wide gaps the limits can be too hopeful by 0.7 eV or more."}, "notes": ["A limit is the Fermi level at which the first of these native defects costs nothing, and says nothing of whether a dopant dissolves or is shallow. The growth may be as rich in F as the element is at 0 K, and isn't limited by the hot gas.", "The remaining notes are on the crystal's structure and ground state.", "The gap in r²SCAN is typically 20 to 30% too narrow, by our tests."], "caution": "Some of these results are doubtful; see the notes after them.", "structure": {"cell": {"a": 6.445, "b": 8.503, "c": 6.923, "beta": 114.81}, "sites": [["Ca", "4e", 0, 0.3356, 0.25], ["Al", "4a", 0, 0, 0], ["Si", "4e", 0, 0.6855, 0.25], ["O", "8f", 0.0981, 0.2054, 0.6113], ["O", "8f", 0.196, 0.4345, 0.9075], ["F", "4e", 0, 0.0676, 0.25]], "relaxed_in": "r²SCAN", "starting_structure": "a measured one from the Crystallography Open Database"}, "values": {"host_band_gap_eV": 7.27, "p_type_limit_above_valence_band_eV": 1.36, "n_type_limit_below_conduction_band_eV": null, "growth_for_these_limits": "the best for each doping", "are_only_lower_bounds": true}, "ground_state": {"method": "r²SCAN", "program": "our DFT code", "energy_above_hull_meV_per_atom": 0, "magnetic_order": "none"}, "notes_on_the_results": {"notes": ["The limits are from vacancies of Ca, Al, Si, O and F; the vacancy of a whole SiO₄ ion; interstitial Ca, Al, Si, O and F; the antisites F on O, F on Ca, F on Al, F on Si, O on Ca, O on Al, O on Si, Ca on F, Ca on O, Al on F, Al on O, Al on Ca, Si on F, Si on O, Si on Ca, Si on Al, O on F, Ca on Al and Al on Si. Net charges are in brackets, with any spin. With its electrons paired, each is taken at its usual charges, or, if it has none, at growing charges of both signs, up to one that is too great for it, and beyond 4 only as far as its ions' full charges lead. Unpaired electrons are tried where one of those states has a level for them. A listed state needn't be the defect's stable one anywhere in the gap, and at a high charge may include carriers that the host traps beside it. No molecular ion was calculated as an interstitial. The supercell has 80 atoms, and its images lie 9.8 Å apart. There, at one mean-value k-point, away from Γ, VASP relaxed 232 defect structures with PBEsol, and then, with r²SCAN, each defect's best at each charge that it held. A relaxation stops, often at its first step in the second functional, once it is predicted to gain under 4 meV more in the first or 8 meV in the second, and that gain is counted. One that runs out of steps may have up to 50 meV left. The size correction (after Kumagai and Oba) uses a static permittivity of 7.2 to 12.4 by axis.", "Aligned by the mean electrostatic potential, HSE06's valence-band top lies 0.85 eV below r²SCAN's, and its conduction-band bottom 0.23 eV above r²SCAN's, whose gap is 6.18 eV with the supercell's settings. The chemical potentials are bounded by the crystal's competing phases, calculated in our DFT code with r²SCAN at 0 K, and by O₂ at 1000 K and 1 bar, with free energies from CODATA and the NIST-JANAF tables. Any lower form of its own formula is ignored.", "p-type limit: 1.36 eV, counted from the valence-band top into the gap. With the Fermi level there, F on O (+) costs nothing. This is in the growth that favours p-type doping most, with chemical potentials, counted from the elements at 0 K, of −6.35 eV for Ca, −6.61 eV for Al, −6.92 eV for Si, −1.10 eV for O and −3.19 eV for F, in equilibrium with O₂ gas at 1000 K and 1 bar, solid CaF₂ from the Materials Project, solid Al₂SiO₅ from the Materials Project and solid Ca₃Al₂Si₃O₁₂ from the Materials Project.", "In that growth, with the Fermi level at the valence-band top, the formation energies, in the order in which the donors would pin it, are −1.36 eV for F on O (+), −2.29 eV for the O vacancy (2+), −0.78 eV for Si on Al (+), −2.93 eV for the SiO₄ vacancy (4+), −0.61 eV for the F vacancy (+), −1.50 eV for Ca on O (4+), −1.00 eV for interstitial Al (3+), −1.00 eV for Al on F (4+), −1.21 eV for Al on O (5+), −0.03 eV for Ca on F (3+), −0.01 eV for interstitial Si (4+), −0.01 eV for Si on O (6+), 0.01 eV for Al on Ca (+), 0.07 eV for interstitial Ca (2+), 0.28 eV for Si on F (5+), 0.41 eV for Al on Ca (2+, spin 1/2), 0.75 eV for the SiO₄ vacancy (3+, spin 1/2), 1.54 eV for Si on O (5+, spin 1/2), 1.55 eV for Al on O (4+, spin 1/2), 0.98 eV for Si on Ca (2+), 2.33 eV for Si on F (4+, spin 1/2), 1.92 eV for Ca on O (3+, spin 1/2), 2.24 eV for Al on F (3+, spin 1/2), 3.05 eV for Si on O (4+), 2.31 eV for interstitial Si (3+, spin 1/2), 3.62 eV for Si on F (3+), 4.06 eV for Al on O (3+), 3.07 eV for interstitial Al (2+, spin 1/2), 3.68 eV for Ca on F (2+, spin 1/2), 5.54 eV for Si on O (3+, spin 1/2), 1.99 eV for interstitial F (+), 4.91 eV for Al on F (2+), 2.57 eV for the O vacancy (+, spin 1/2), 5.38 eV for Ca on O (2+), 9.74 eV for F on Si (3+), 6.77 eV for Si on F (2+, spin 1/2), 7.31 eV for O on Si (2+), 3.94 eV for Si on Ca (+, spin 1/2), 8.05 eV for Al on O (2+, spin 1/2), 8.94 eV for F on Si (2+, spin 1/2), 9.16 eV for Si on O (2+), 6.35 eV for O on Ca (+, spin 1/2), 6.41 eV for interstitial Ca (+, spin 1/2), 6.94 eV for O on Si (+, spin 1/2), 7.75 eV for O on Al (+, spin 1), 7.97 eV for Ca on F (+), 9.86 eV for Al on F (+, spin 1/2), 10.13 eV for Si on F (+), 11.30 eV for Ca on O (+, spin 1/2), 11.88 eV for F on Si (+), 12.28 eV for Al on O (+) and 13.19 eV for Si on O (+, spin 1/2). Where a defect costs more at a greater charge, by these energies it never takes that charge with the Fermi level in the gap. For a lower form of Si on O (6+) there is only a rough estimate from PBEsol, by which it would pin the Fermi level later. F on O (+) has 1 Si at 1.72 Å, 1 Al at 2.17 Å and 1 Ca at 2.44 Å, where O had 1 Si at 1.63 Å, 1 Al at 1.87 Å and 1 Ca at 2.33 Å.", "n-type limit: not settled, since a calculation gave no energy for the F vacancy (−), which might pin first. The structures that did settle put it at 2.12 eV or more, counted from the conduction-band bottom into the gap. With the Fermi level at that value, O on F (−) costs nothing. This is with chemical potentials, counted from the elements at 0 K, of −2.98 eV for Ca, −1.50 eV for Al, 0.00 eV for Si, −4.53 eV for O and −4.88 eV for F, in equilibrium with elemental Si, solid CaF₂ from the Materials Project, solid SiO₂ from the Materials Project and solid Al₂SiO₅ from the Materials Project.", "In that growth, with the Fermi level at the conduction-band bottom, the formation energies, in the order in which the acceptors would pin it, are −2.12 eV for O on F (−), −3.53 eV for the Ca vacancy (2−), −1.63 eV for Al on Si (−), −3.60 eV for the Al vacancy (3−), −3.14 eV for F on Ca (3−), −3.14 eV for F on Al (4−), −3.10 eV for O on Ca (4−), −0.75 eV for interstitial O (2−), −1.84 eV for F on Si (5−), −1.33 eV for the Si vacancy (4−), −0.31 eV for interstitial F (−), −0.26 eV for Ca on Al (−), −0.02 eV for O on Ca (3−, spin 1/2), 0.27 eV for O on Al (4−, spin 1/2), 1.01 eV for F on Si (4−, spin 1/2), 1.03 eV for F on Al (3−, spin 1/2), 1.10 eV for the Al vacancy (2−, spin 1/2), 1.65 eV for the Si vacancy (3−, spin 1/2), 1.37 eV for F on Ca (2−, spin 1/2), 2.25 eV for O on Al (3−), 2.24 eV for Si on O (2−), 3.58 eV for Si on F (3−), 5.16 eV for O on Si (4−), 2.90 eV for O on Ca (2−), 8.40 eV for Al on F (5−, spin 1/2), 7.18 eV for Al on F (4−), 1.80 eV for the Ca vacancy (−, spin 1/2), 6.14 eV for Al on O (3−), 6.33 eV for F on Si (3−), 4.29 eV for Si on F (2−, spin 1/2), 7.07 eV for Al on F (3−, spin 1/2), 7.11 eV for O on Si (3−, spin 1/2), 12.16 eV for Ca on O (5−, spin 1/2), 2.57 eV for interstitial O (−, spin 1/2), 10.89 eV for Ca on O (4−), 6.24 eV for F on Al (2−), 6.43 eV for O on Al (2−, spin 1/2), 6.58 eV for Al on O (2−, spin 1/2), 10.00 eV for Ca on F (3−), 10.45 eV for Ca on O (3−, spin 1/2), 7.13 eV for Al on F (2−), 3.78 eV for Si on O (−, spin 1/2), 8.66 eV for Ca on F (2−, spin 1/2), 10.12 eV for F on Si (2−, spin 1/2), 10.21 eV for O on Si (2−), 5.60 eV for Si on F (−), 11.30 eV for Ca on O (2−), 6.46 eV for F on Ca (−), 7.43 eV for O on Ca (−, spin 1/2), 7.49 eV for Al on O (−), 7.72 eV for Al on F (−, spin 1/2), 9.41 eV for Ca on F (−), 10.44 eV for Ca on O (−, spin 1/2), 11.44 eV for O on Al (−), 11.48 eV for F on Al (−, spin 1/2), 14.10 eV for O on Si (−, spin 1/2) and 14.37 eV for F on Si (−, spin 1). Where a defect costs more at a greater charge, by these energies it never takes that charge with the Fermi level in the gap. For O on Al (5−), a lower form of O on Si (4−), O on Si (6−) and a lower form of Ca on F (3−) there is only a rough estimate from PBEsol, by which each would pin the Fermi level later. O on F (−) has 2 Al at 1.73 Å and 1 Ca at 2.16 Å, where F had 2 Al at 1.82 Å and 1 Ca at 2.28 Å.", "HSE06 often falls short in a gap this wide. DD-RSH-CAM, a hybrid whose exact exchange follows the crystal's screening in r²SCAN, puts the band edges 9.6 eV apart, by our DFT code and without spin–orbit coupling. In oxides that is often 0.5 eV or more too wide. With its edges in place of HSE06's, the same defects would give a p-type limit of 3.05 eV. That can't be trusted across so large a difference, but the limits from HSE06 are probably too hopeful.", "F on Ca (+), F on Al (2+), F on Al (+), O on Ca (2+), O on Al (3+), O on Al (2+), O on Si (4+) and O on Si (3+) are left out, since each doesn't hold that charge here, and takes electrons from the valence band or from distant atoms. Si on O (4−) and Si on O (3−) are left out, since each doesn't hold that charge here, and gives electrons to the conduction band or to distant atoms. Whether a defect holds a charge was tested only in PBEsol or r²SCAN, so a state that is left out might be held with the Fermi level between r²SCAN's band edge and HSE06's. One of the runs for F on Si (3+) gave no usable energy, so a cheaper form may have been missed. A hole or an electron in a wide orbital that is made of a band's own states is taken to move with that band's edge from r²SCAN to HSE06. The formation energies above include that change, which is 0.85 eV for O on Ca (+, spin 1/2) and 0.85 eV for Al on Ca (2+, spin 1/2)."]}, "run_times": {"this_property": ["Our DFT code, r²SCAN single point (16 atoms, 63 k-points): 8 s on 4 vCPUs (AMD EPYC).", "Our DFT code, HSE06 single point (16 atoms, 30 k-points): 19 s on 16 vCPUs (AMD EPYC).", "Our DFT code, r²SCAN single point with band energies (16 atoms, 135 k-points, bands at 4 k-points): 17 s on 4 vCPUs (AMD EPYC).", "Our DFT code, r²SCAN DFPT Γ-point phonons, permittivity and Born charges with their ground state (16 atoms, 63 k-points, further k-points of its own for the field's response): 32 s on 16 vCPUs (AMD EPYC).", "pydefect, finite-size charge corrections, 342 runs: 1 to 5 s each on 4 vCPUs, summing to 14 min.", "Our DFT code, r²SCAN DFPT permittivity and Born charges with their ground state (16 atoms, 63 k-points, further k-points of its own for the field's response): 8 s on 16 vCPUs (AMD EPYC).", "Our DFT code, RPA@r²SCAN dielectric matrix at one q-point with its ground state (16 atoms, 3 k-points, 718 empty bands, 150 eV screening cutoff): 11 s on 16 vCPUs (AMD EPYC).", "Our DFT code, DD-RSH-CAM single point (16 atoms, 30 k-points): 30 s on 16 vCPUs (AMD EPYC).", "Its runs, timed or not, include those on the perfect crystal, and any on an element, but not those behind its hull of competing phases."]}}